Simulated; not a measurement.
{"formula": "Hf2AgIn3", "space_group": "P4/mmm", "property": "electric field gradients and quadrupole couplings", "method": {"name": "r²SCAN", "program": "dft", "known_error": "In our tests on 74 crystals, 83 quadrupole couplings of various elements lay typically 10% from the measured ones, and within 25% four times in five, though small ones can be far off."}, "notes": ["The gradients are for atoms at rest. Vzz is the tensor's principal value of largest size. A coupling is the size of eQVzz/h, for the isotope's tabulated quadrupole moment Q (Stone, IAEA, INDC(NDS)-0833, 2021). A site's number counts its element's sites in the structure's order.", "Spin–orbit coupling is left out, which can move the gradients at and beside Hf and In. In our tests it moved some heavy elements' by next to nothing, and Bi's in Bi₂Se₃ by over half."], "caution": "Some of these results are doubtful; see the notes after them.", "values": {"sites": {"Hf": {"Vzz_1e21_V_per_m2": 18.3, "asymmetry": 0.0, "isotope": "177Hf", "quadrupole_coupling_size_MHz": 1495, "highest_NQR_line_MHz": 320}, "Ag": {"Vzz_1e21_V_per_m2": 0.79, "asymmetry": 0.0}, "In1": {"Vzz_1e21_V_per_m2": -13.3, "asymmetry": 0.0, "Vzz_axis": "along c", "isotope": "115In", "quadrupole_coupling_size_MHz": 248, "highest_NQR_line_MHz": 41.3}, "In2": {"Vzz_1e21_V_per_m2": -2.62, "asymmetry": 0.0, "Vzz_axis": "along c", "isotope": "115In", "quadrupole_coupling_size_MHz": 48.8, "highest_NQR_line_MHz": 8.14}}}, "structure": {"cell": {"a": 3.123, "c": 12.814}, "sites": [["Hf", "2g", 0, 0, 0.3283], ["Ag", "1a", 0, 0, 0], ["In", "1d", 0.5, 0.5, 0.5], ["In", "2h", 0.5, 0.5, 0.1587]], "relaxed_in": "r²SCAN", "starting_structure": "a calculated one from the Alexandria database"}, "ground_state": {"method": "r²SCAN", "program": "dft", "energy_above_hull_meV_per_atom": 38, "magnetic_order": "none"}, "notes_on_the_results": {"notes": ["By Löwdin's projections, In1's p orbital along the axis of Vzz holds 0.95 electrons, and the two across it 0.72 each on average; In2's p orbital along the axis of Vzz holds 0.89 electrons, and the two across it 0.76 each on average. These counts move charge from anions to cations, so they compare only between sites with like neighbours, and to about 0.03 electron. In our tests such counts followed large changes of a gradient, but not always those of about 10%.", "At Hf and Ag, a coarser mesh of k-points may change the gradient by up to a quarter, or by 0.04 × 10²¹ V/m² where it is small."]}, "run_times": {"this_property": ["r²SCAN single point with electric field gradients (6 atoms, 3,136 k-points): 17 s on 16 vCPUs (AMD EPYC).", "r²SCAN single point with electric field gradients (6 atoms, 1,536 k-points): 22 s on 4 vCPUs (AMD EPYC).", "r²SCAN single point (6 atoms, 676 k-points): 25 s on 4 vCPUs (Intel Xeon).", "Together these used 7.7 vCPU-minutes."]}}